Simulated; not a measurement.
{"formula": "Rb2Bi2(SeO3)3F2", "space_group": "Cm", "property": "point defect", "of": {"defect": "Sn on Bi's site", "site": ["Bi", "2a", 0.7115, 0, 0.1821]}, "method": {"name": "HSE06 supercell at one k-point, with the atoms held where r²SCAN left them after a search in PBEsol, and corrected for its size", "program": "VASP 6.6.1, with our DFT code for the band gap and the permittivities, and pydefect 0.10.1 for the correction"}, "notes": ["Only the nearest neighbours are listed, so longer bonds may be left out.", "In such a compound of Bi, HSE06's gap may be too wide as well as too narrow, and the levels' depths err with it.", "The remaining notes are on the crystal's structure and ground state.", "With spin–orbit coupling a gap in r²SCAN is usually too narrow, so it needn't be nearer the real one than the gap without."], "values": {"host_band_gap_eV": 4.53, "stable_charges": [1, -1], "transition_levels": [{"charges": "+1/-1", "above_valence_band_eV": 2.57, "below_conduction_band_eV": 1.96}]}, "structure": {"cell": {"a": 13.189, "b": 5.971, "c": 7.719, "beta": 92.91}, "sites": [["Rb", "2a", 0, 0, 0], ["Rb", "2a", 0.4246, 0, 0.3419], ["Bi", "2a", 0.1151, 0, 0.5226], ["Bi", "2a", 0.7115, 0, 0.1821], ["Se", "2a", 0.3088, 0, 0.8973], ["Se", "2a", 0.6117, 0, 0.7498], ["Se", "2a", 0.8432, 0, 0.5623], ["O", "2a", 0.1878, 0, 0.8135], ["O", "2a", 0.5843, 0, 0.9635], ["O", "2a", 0.9415, 0, 0.4246], ["O", "4b", 0.0378, 0.2849, 0.6683], ["O", "4b", 0.2723, 0.2842, 0.4775], ["O", "4b", 0.3092, 0.2237, 0.0357], ["F", "4b", 0.0973, 0.2522, 0.2669]], "relaxed_in": "r²SCAN", "starting_structure": "a measured one from the Crystallography Open Database"}, "ground_state": {"method": "r²SCAN", "program": "our DFT code", "energy_above_hull_meV_per_atom": 0, "magnetic_order": "none"}, "notes_on_the_results": {"notes": ["Charges from +1 to −1 were calculated, in a supercell of 54 atoms whose images lie 9.8 Å apart. There, at one mean-value k-point, away from Γ, VASP relaxed ten defect structures with PBEsol, and then, with r²SCAN, the best at each charge that the defect held. A relaxation stops, often at its first step in the second functional, once it is predicted to gain under 4 meV more in the first or 8 meV in the second, and that gain is counted. One that runs out of steps may have up to 50 meV left. The size correction (after Kumagai and Oba) uses a static permittivity of 11 to 39 by axis. Of two sites it is on the one that is lowest at a charge of −1, by 0.19 eV in PBEsol. Its other charges were started only there, and on another site its levels may differ.", "VASP then ran HSE06 on three of the defect's structures and on the perfect cell, with the atoms held. Those are the states that were stable in r²SCAN or might become so, and the hybrid hasn't tested any other charge. The valence-band top is the perfect cell's highest level, moved by r²SCAN's step from its k-point to the true top, and the gap of 4.5 eV is HSE06's by our DFT code. These values leave out spin–orbit coupling, which narrows the ground state's gap by 0.69 eV.", "As the Fermi level rises through the gap, the defect's charge goes from +1 to −1. (+1/−1) lies 2.57 eV above the valence-band top and 1.96 eV below the conduction-band bottom. It takes more than one electron at once (negative U), and there the charge 0 lies 0.66 eV higher.", "Counting from the valence-band top, the study from r²SCAN's energies, in the same gap, has (+1/−1) at 2.52 eV.", "At a charge of −1, it has 2 F at 2.22 Å and 3 O at 2.31 to 2.61 Å, where Bi had 2 F at 2.23 Å and 5 O at 2.32 to 2.71 Å (of which 2 O are now 2.97 Å away). At a charge of +1, it has 2 F at 2.03 Å and 4 O at 2.08 Å, where Bi had 2 F at 2.23 Å and 5 O at 2.32 to 2.71 Å (of which 1 O is now 3.66 Å away), and lies 0.3 Å off the site, and 2 O atoms have moved 0.7 to 0.8 Å off their sites.", "The remaining notes are on the crystal's structure and ground state.", "Without spin–orbit coupling, a wide gap in r²SCAN of an oxide of Bi is typically within about 10% of the measured edge of absorption."], "on_the_method": {"known_error": "Twenty donors' levels were 0.13 eV from measured ones on average, but the eight deeper than 0.1 eV were 0.3 off and the worst 1.2."}}, "run_times": {"this_property": ["Our DFT code, r²SCAN single point (18 atoms, 36 k-points): 13 s on 4 vCPUs (AMD EPYC).", "Our DFT code, HSE06 single point with band energies (18 atoms, 30 k-points, bands at 3 k-points): 82 s on 16 vCPUs (AMD EPYC).", "Our DFT code, r²SCAN single point with band energies (18 atoms, 75 k-points, bands at 4 k-points): 53 s on 4 vCPUs (Intel Xeon).", "Our DFT code, r²SCAN DFPT Γ-point phonons, permittivity and Born charges with their ground state (18 atoms, 36 k-points, further k-points of its own for the field's response): 70 s on 16 vCPUs (AMD EPYC).", "pydefect, finite-size charge corrections, 11 runs: 2 to 3 s each on 4 vCPUs, summing to 25 s.", "Its runs, timed or not, include those on the perfect crystal, and the semilocal search for the defect's structures."]}}